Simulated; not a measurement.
{"formula": "Sc3IrGe3", "space_group": "Pnma", "property": "relaxed structure and formation energy", "method": {"name": "r²SCAN", "program": "dft", "known_error": "On alloys and other crystals with few anions or none in our tests, it missed measured formation enthalpies by 0.05 eV per atom and volumes by 1.5% on average. Its competing phases and elements may have used any of our builds. Put on one zero, their energies agreed within 0.13 meV per atom in nine of ten, but about one magnetic run in fifty ended in another state."}, "notes": ["A learned potential took the relaxation's first steps, and DFT finished it. No distortion of lower symmetry was looked for, except any that an order of spins or orbitals brings, so the crystal may be unstable against one.", "The values with spin–orbit coupling rest on a further run, with no atom moved. All the others leave it out.", "The hull is built from a list of measured and predicted phases of these elements, in the same method. Most of those were relaxed by a learned potential and then loosely by DFT, which in a few left the potential's cell as it was.", "In our tests the cohesive energies of 22 transition metals missed by 0.4 eV per atom on average, and a compound carries its elements' errors in proportion.", "The states at the Fermi level are averaged over about 0.1 eV.", "A label such as Sc1 counts that element's sites, in the structure's order.", "The formation energy is relative to hcp Sc (ferromagnetic in r²SCAN, unlike the real metal; the moments lower that metal by about 40 meV per Sc atom), fcc Ir and diamond Ge.", "Our list of phases has no other structure of this formula, so none was compared."], "values": {"formation_energy_eV_per_atom": -0.934, "energy_above_hull_meV_per_atom": 20, "cohesive_energy_eV_per_atom": 5.34, "band_gap_eV": 0.0, "states_at_fermi_level_per_eV_per_atom": 0.45, "unenhanced_sommerfeld_coefficient_mJ_per_K2_per_mol_of_atoms": 1.06, "density_g_per_cm3": 7.18, "volume_Å3_per_atom": 18.01, "magnetic_order": "none", "formation_energy_with_spin_orbit_eV_per_atom": -0.931, "band_gap_with_spin_orbit_eV": 0.0, "states_at_fermi_level_with_spin_orbit_per_eV_per_atom": 0.45, "dimensions_of_bonding": 3, "is_polar": false, "nearest_neighbours_Å": {"Ir–Ge": 2.44, "Ge–Ge": 2.51, "Sc–Ge": 2.73}, "neighbours": {"Sc1": "7 Ge at 2.73 to 3.03 Å, 3 Ir (2 at 3.00 and 1 at 3.02 Å) and 5 Sc at 3.25 to 3.44 Å", "Sc2": "6 Ge at 2.75 to 2.92 Å, 7 Sc at 3.25 to 3.70 Å and 2 Ir at 3.42 Å", "Sc3": "6 Ge (2 at 2.76, 2 at 2.80 and 2 at 2.90 Å), 3 Ir (2 at 3.16 and 1 at 3.21 Å) and 5 Sc at 3.36 to 3.56 Å", "Ir": "4 Ge (2 at 2.44, 1 at 2.47 and 1 at 2.56 Å) and 6 Sc at 3.00 to 3.21 Å", "Ge1": "1 Ge at 2.54 Å, 1 Ir at 2.56 Å and 7 Sc at 2.76 to 2.97 Å", "Ge2": "2 Ir at 2.44 Å, 1 Ge at 2.51 Å and 6 Sc at 2.73 to 3.03 Å", "Ge3": "1 Ir at 2.47 Å, 2 Ge at 2.51 and 2.54 Å and 6 Sc (2 at 2.75, 2 at 2.80 and 2 at 2.99 Å)"}, "lowest_mixture_of_other_formulas": [{"formula": "ScGe", "space_group": "Cmcm", "share_of_atoms": 0.571, "formation_energy_eV_per_atom": -0.895, "structure_is_from": "the Materials Project"}, {"formula": "ScIrGe", "space_group": "Pnma", "share_of_atoms": 0.429, "formation_energy_eV_per_atom": -1.035, "structure_is_from": "the Materials Project"}], "energy_above_that_mixture_meV_per_atom": 20}, "structure": {"cell": {"a": 11.85, "b": 4.094, "c": 10.397}, "sites": [["Sc", "4c", 0.0168, 0.25, 0.1226], ["Sc", "4c", 0.103, 0.25, 0.4195], ["Sc", "4c", 0.2981, 0.25, 0.1596], ["Ir", "4c", 0.1679, 0.25, 0.8885], ["Ge", "4c", 0.0477, 0.25, 0.6834], ["Ge", "4c", 0.3201, 0.25, 0.5147], ["Ge", "4c", 0.3402, 0.25, 0.755]], "relaxed_in": "r²SCAN", "before_relaxation": {"source": "a guess, made by putting other elements into another crystal's structure, and relaxing or resizing it with learned potentials", "space_group": "Pnma", "cell": {"a": 11.815, "b": 4.088, "c": 10.417}, "sites": [["Sc", "4c", 0.0164, 0.25, 0.1238], ["Sc", "4c", 0.1009, 0.25, 0.4204], ["Sc", "4c", 0.2983, 0.25, 0.1645], ["Ir", "4c", 0.1696, 0.25, 0.8882], ["Ge", "4c", 0.0476, 0.25, 0.6825], ["Ge", "4c", 0.3195, 0.25, 0.516], ["Ge", "4c", 0.3419, 0.25, 0.7534]]}}, "notes_on_the_results": {"notes": ["The relaxed crystal is itself among the listed phases, one built by analogy with a form of Sc₃IrSi₃.", "No lower state came from starting with parallel or opposed spins. The first, coarse run had moments, which died in the relaxation."]}, "run_times": {"relaxation_and_ground_state": ["The learned potential PET-MAD, first guess at the structure, which DFT may not use (28 atoms): 9 s on 4 vCPUs (Intel Xeon).", "r²SCAN single point (28 atoms, 20 k-points, spin-polarised): 48 s on 4 vCPUs (Intel Xeon).", "r²SCAN single point, 12 runs: from 12 s (28 atoms, 72 k-points, light settings) to 73 s (28 atoms, 72 k-points, spin-polarised, light settings) on 16 vCPUs, summing to 10 min.", "r²SCAN relaxation, 2 runs (28 atoms, 84 k-points, spin-polarised, 6 steps): 2.5 to 2.7 min each on 16 vCPUs (Intel Xeon).", "r²SCAN single point with band energies (28 atoms, 96 k-points, bands at 117 k-points): 58 s on 16 vCPUs (Intel Xeon).", "r²SCAN single point with density of states (28 atoms, 63 k-points, 504-point k-mesh for the density of states): 40 s on 16 vCPUs (Intel Xeon).", "r²SCAN+SOC single point with density of states (28 atoms, 63 k-points, 504-point k-mesh for the density of states): 5.3 min on 16 vCPUs (Intel Xeon).", "Together these used 6.0 vCPU-hours."]}}